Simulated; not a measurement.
{"formula": "Ag3SbO4", "space_group": "P4_122", "property": "surface energy and band edges", "of": {"face": "(1 0 0)", "terminations": ["Ag, with 2 O at 0.67 Å beneath it as cut", "Ag, with Ag at 0.44 Å and Sb at 0.56 Å beneath it as cut"]}, "method": {"name": "r²SCAN on a slab, with HSE06 for the band edges that are marked so", "program": "dft", "known_error": "In our tests on ten faces, ionisation energies were on average 0.4 eV off in HSE06 and 0.8 in r²SCAN, and up to 1.1 and 1.7 too low (MgO), and seven faces' affinities 0.3 and 0.4 eV off on average, and up to 0.9 and 1.2; the surface energy is untested."}, "notes": ["The band edges given are the crystal's own.", "The surface stress is rough: in our test on one face of a metal, it went from 0.8 to 1.9 N/m with the mesh and the thickness.", "The cut parts a slightly buckled plane of atoms, and a face that ends in the whole plane can have very different values.", "The slab's two sides differ, so its energy and stress are their means, and any pair of numbers is in the order of the terminations.", "The slab is bare and stoichiometric. A learned potential (PET-OMat) chose its cut and starting positions, from which r²SCAN relaxed it, with its middle held. A reconstruction may have been missed.", "The values leave out spin–orbit coupling.", "The remaining notes are on the crystal's structure and ground state.", "r²SCAN puts Cu's and Ag's filled d levels too high, so such a compound's gap is typically 0.8 to 1.5 eV too narrow, and can close."], "caution": "Some of these results are doubtful; see the notes after them.", "structure": {"cell": {"a": 7.15, "c": 8.735}, "sites": [["Ag", "4a", 0, 0.1804, 0], ["Ag", "4a", 0, 0.7374, 0], ["Ag", "4b", 0.5, 0.7992, 0], ["Sb", "4b", 0.5, 0.2791, 0], ["O", "8d", 0.0866, 0.3047, 0.7337], ["O", "8d", 0.3042, 0.4842, 0.9799]], "relaxed_in": "r²SCAN", "starting_structure": "a calculated one from the Materials Project", "slab": {"atoms": 96, "thickness_A": 21.4, "surface_cell": {"a": 7.15, "b": 8.73, "gamma": 90.0}}}, "values": {"mean_surface_energy_J_per_m2": 0.87, "ionisation_energy_eV": [5.63, 5.72], "electron_affinity_eV": [5.38, 5.46], "ionisation_energy_hse06_eV": [6.14, 6.35], "electron_affinity_hse06_eV": [5.07, 5.28], "work_function_eV": [5.53, 5.62], "mean_tensile_surface_stress_averaged_over_directions_N_per_m": 1.1, "outer_atoms_move_out_from_slab_middle_A": [{"Ag": -0.72}, {"Ag": -0.24}]}, "ground_state": {"method": "r²SCAN", "program": "dft", "energy_above_hull_meV_per_atom": 6, "magnetic_order": "none"}, "notes_on_the_results": {"notes": ["The slab has no gap, because its faces have states of their own or charge passes between them. Moments or a larger reconstruction could open a gap and lower the energy.", "HSE06 was run on a mesh that is coarse for a slab with no gap, so its band edges are less sure.", "The cut breaks 9.6 Ag–O (2.28 to 2.57 Å), 8.0 Ag–Ag (3.12 to 3.17 Å) and 3.2 Sb–O (1.97 Å) bonds per nm², besides 3.2 Ag–O (2.84 Å) contacts, for the two new faces together.", "Another cut of this face, which the learned potential puts about as low or lower, wasn't calculated to the end or failed a check."]}, "run_times": {"this_property": ["The learned potential PET-OMat, first guess at the structure, which DFT may not use (32 atoms): 12 s on 4 vCPUs (AMD EPYC).", "The learned potential PET-OMat, screening and relaxations of candidate slabs, 4 runs: from 3.4 min (at most 128 atoms, 1 face) to 31 min (at most 128 atoms, 11 faces) on 16 vCPUs (AMD EPYC), summing to 53 min.", "r²SCAN relaxation in a fixed cell, 10 runs (cell with vacuum): from 66 s (64 atoms, 16 k-points, 7 steps) to 5.9 min (96 atoms, 30 k-points, 9 steps) on 16 vCPUs, summing to 26 min.", "r²SCAN single point, 13 runs: from 26 s (64 atoms, 9 k-points, cell with vacuum) to 5.2 min (96 atoms, 56 k-points, cell with vacuum) on 16 vCPUs, summing to 26 min.", "r²SCAN single point, 3 runs (32 atoms): from 57 s (4×4×4 k-mesh) to 2.1 min (84 k-points) on 4 vCPUs (AMD EPYC), summing to 4.5 min.", "r²SCAN single point with band energies, 3 runs (cell with vacuum): from 2.4 min (128 atoms, 12 k-points, bands at 14 k-points) to 10 min (96 atoms, 56 k-points, bands at 16 k-points) on 16 vCPUs, summing to 15 min.", "r²SCAN single point with band energies, 2 runs (32 atoms, bands at 1 k-point): 33 s (32 k-points) and 40 s (54 k-points) on 4 vCPUs (AMD EPYC).", "HSE06 single point (32 atoms, 32 k-points): 69 s on 16 vCPUs (AMD EPYC).", "HSE06 single point, 2 runs (cell with vacuum): 43 min (96 atoms, 4 k-points) and 47 min (64 atoms, 9 k-points) on 32 vCPUs.", "Together these used 81 vCPU-hours.", "These runs were for 4 cuts of its faces together."]}}